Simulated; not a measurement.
{"material": "amorphous Zr₄₇Ti₃₁Hf₁₁Mg₁₁ oxide", "nominal_atomic_percent": {"Hf": 3.81, "Mg": 3.81, "O": 65.4, "Ti": 10.73, "Zr": 16.26}, "how_its_cells_were_made": "The learned potential PET-MAD-S 1.6 cooled 6 melts of about 102 atoms (starting temperature 3500 to 3900 K) at 77 to 240 K/ps, with its pressure corrected to DFT's, to 45% of their starting temperature, and then to 300 K in a few ps. VASP, in r²SCAN+rVV10 without spin, then relaxed each glass's atoms and volume at 0 K. Springs kept the hot anions from pairing. So fast a quench leaves more disorder than a real glass has, and the composition may really crystallise or unmix.", "cell": "Number 6 of 6. One cell's values scatter about the glass's.", "atoms_in_the_cell": {"Hf": 4, "Mg": 3, "O": 65, "Ti": 11, "Zr": 16}, "structure": {"method": "A learned potential's quench, last relaxed in r²SCAN+rVV10 by our DFT code.", "cubic_cell_side_angstrom": 10.676, "positions_angstrom": {"Hf": [[1.59, 5.04, 7.75], [6.61, 8.81, 5.98], [0.31, 0.03, 0.13], [10.38, 7.35, 1.06]], "Mg": [[6.73, 3.82, 9.05], [5.11, 0.8, 4.07], [8.83, 0.56, 4.8]], "O": [[3.2, 0.81, 4.54], [4.11, 9.76, 2.15], [2.92, 7.63, 6.03], [8.95, 5.95, 1.2], [7.5, 10.56, 6.55], [9.25, 5.41, 6.74], [6.46, 4.67, 4.69], [6.9, 9.53, 1.63], [3.51, 7.0, 3.31], [2.02, 9.86, 9.92], [9.51, 3.13, 0.71], [8.22, 10.02, 8.79], [4.24, 1.25, 10.56], [3.33, 3.92, 7.52], [7.83, 1.47, 3.31], [5.45, 2.63, 8.15], [9.92, 0.49, 6.55], [9.65, 8.9, 0.07], [6.57, 6.85, 2.09], [6.51, 7.45, 4.47], [8.64, 2.69, 5.43], [2.13, 9.2, 3.89], [3.43, 3.89, 10.44], [6.79, 0.56, 10.45], [6.49, 4.87, 7.32], [5.07, 0.07, 7.94], [2.73, 1.47, 8.51], [5.78, 5.66, 9.86], [5.1, 9.78, 5.18], [1.27, 0.86, 1.56], [0.17, 3.05, 3.44], [8.14, 2.44, 8.64], [3.45, 7.29, 0.66], [0.11, 1.47, 9.37], [0.86, 4.6, 9.6], [1.09, 8.65, 1.82], [5.19, 4.72, 2.01], [7.18, 7.87, 9.98], [0.78, 7.04, 4.31], [0.88, 5.63, 1.63], [2.06, 10.18, 7.12], [7.76, 9.56, 4.32], [6.03, 7.58, 7.58], [0.93, 7.21, 10.15], [9.68, 5.26, 4.24], [3.99, 5.2, 5.08], [1.34, 5.05, 5.71], [10.29, 8.74, 5.56], [2.87, 6.26, 8.82], [9.37, 8.14, 2.79], [6.53, 3.28, 0.29], [4.9, 9.4, 10.3], [3.67, 8.65, 8.38], [5.81, 2.31, 5.14], [10.58, 0.08, 3.82], [8.35, 5.01, 9.47], [2.99, 2.83, 2.64], [0.63, 6.87, 7.33], [10.65, 9.39, 8.41], [5.58, 1.43, 2.18], [7.85, 3.88, 2.51], [8.48, 7.84, 6.77], [1.12, 2.07, 5.55], [9.08, 0.46, 0.77], [0.25, 3.36, 7.52]], "Ti": [[10.18, 6.77, 5.79], [7.36, 3.05, 4.23], [2.94, 8.39, 2.14], [7.53, 8.39, 2.99], [2.47, 6.43, 4.85], [3.69, 10.43, 9.11], [9.36, 9.57, 7.23], [3.81, 2.8, 8.94], [5.29, 10.62, 0.95], [0.24, 9.0, 3.78], [7.92, 9.51, 10.55]], "Zr": [[1.6, 1.53, 3.44], [7.02, 5.32, 0.82], [3.15, 9.7, 5.54], [5.14, 3.93, 6.21], [5.09, 7.53, 9.43], [7.75, 6.27, 7.96], [10.42, 3.69, 5.45], [9.93, 4.49, 2.37], [9.81, 3.35, 9.39], [2.27, 5.68, 0.09], [5.37, 5.98, 3.59], [7.83, 1.91, 1.31], [6.91, 0.85, 8.26], [4.42, 2.96, 1.36], [1.69, 8.24, 8.53], [0.91, 1.22, 7.38]]}}, "density": {"method": "The volume that VASP's r²SCAN+rVV10 gave after the learned potential's quench.", "known_error": "It was 4% from the measured density (root mean square) in 45 oxide glasses and dense films.", "g_per_cm3": 5.2}, "thermal_conductivity": {"method": "Calculated by the harmonic theory of Allen and Feldman, in r²SCAN+rVV10 without spin, by our plane-wave PAW DFT code. That relaxed the cell's atoms again at its volume, to 0.003 eV/Å, and found its force constants by perturbation theory, at 500 eV and Γ. They were interpolated to 4×4×4 wavevectors, with the long-ranged forces of the Born charges. A mode's diffusivity sums its couplings to the others by the heat flux, and we gave that sum's delta function a Gaussian's standard deviation of 1.2 meV, which is four spacings of the lower half of the modes. The modes have Bose–Einstein statistics, and the structure is frozen at every temperature. Anharmonicity, the long free paths of sound waves, any electrons' heat and a film's interfaces are left out.", "known_error": "It usually reads low, and it failed its check on films. For about 55 bulk oxide glasses at room temperature, it gave a median 0.8 of the measured value, and 0.65 to 1.1 for eight in ten. About a quarter of those were measured as diffusivities, which we multiplied by our own heat capacities. For 19 oxide and nitride films the median was 0.8 too, but that range was 0.5 to 1.6, and it predicted the changes between one laboratory's films no better than assuming none. In–Zn and In–Ga–Zn oxides read 0.45 to 0.75, and no oxide of Hf or Zr could be checked. Other temperatures are nearly unchecked, and the cold values can be much lower still, as Si₃N₄'s was at 100 K.", "at_300_k_w_per_m_k": 1.03, "along_x_y_and_z_at_300_k_w_per_m_k": [1.06, 1.04, 0.982], "by_temperature_w_per_m_k": {"100 K": 0.476, "150 K": 0.687, "200 K": 0.84, "250 K": 0.949, "300 K": 1.03, "400 K": 1.12, "500 K": 1.18, "600 K": 1.21}}, "dielectric_response": {"method": "Perturbation theory in r²SCAN+rVV10 by our DFT code, on a shifted 2×2×2 mesh, with the ions' part from the harmonic modes at Γ. One soft mode can dominate that part in a cell.", "known_error": "These weren't themselves checked against measurements. In 356 oxide cells both constants were a median 2% above those of a method in VASP, whose static constant erred by about 25% against measured oxides. That one was 1.6 to 1.8 times too high for five of nine films with much La or Zr, and only 0.4 to 0.6 of the four highest measured constants, those of Nb₂O₅, SrTa₂O₆, LaLuO₃ and a bismuth borate.", "electronic_dielectric_constant": 4.7, "static_dielectric_constant": 25.7, "mean_born_charges_e": {"Hf": 5.23, "Mg": 2.27, "O": -2.55, "Ti": 4.85, "Zr": 5.3}}, "notes_on_the_results": {"remarks": ["1 of the 6 melts showed Bragg peaks at first, and ended amorphous only when cooled again, faster."]}, "run_times": ["r²SCAN+rVV10 relaxation, perturbation theory with a field and Allen–Feldman sums in our DFT code (99 atoms): 615 s on 16 vCPUs (AMD EPYC)."]}